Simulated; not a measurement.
{"formula": "YPt2Cu2", "space_group": "I4/mmm", "property": "Bader charges", "method": {"name": "r²SCAN, with Bader's analysis of the density", "program": "our DFT code", "known_error": "In our tests on over 100 crystals, our DFT code's and VASP's mean charges of an element differed by 0.01 e in the median, and by about 0.3 e at most, in perchlorates, where our DFT code's match a calculation with all the electrons."}, "notes": ["A Bader charge is not an oxidation state: in a salt it's usually smaller, and in an alloy it also counts how the atoms share the space.", "Our own script averages the atoms' charges, and gives any maximum of the density on a bond between two like atoms of a non-metal or metalloid to those atoms.", "Electrons between the atoms, as in an electride, count as an atom's unless the density has a maximum there.", "The values leave out spin–orbit coupling."], "values": {"mean_charges_e": {"Y": 1.87, "Pt": -1.12, "Cu": 0.18}, "mean_basin_volumes_Å3": {"Y": 14.2, "Pt": 23.0, "Cu": 12.9}}, "structure": {"cell": {"a": 3.766, "c": 12.132}, "sites": [["Y", "2a", 0, 0, 0], ["Pt", "4e", 0, 0, 0.3909], ["Cu", "4d", 0, 0.5, 0.25]], "relaxed_in": "r²SCAN", "starting_structure": "a calculated one from the Alexandria database"}, "ground_state": {"method": "r²SCAN", "program": "our DFT code", "energy_above_hull_meV_per_atom": 93, "magnetic_order": "none"}, "run_times": {"this_property": ["Our DFT code, r²SCAN single point with Bader charges (5 atoms, 1,125 k-points): 27 s on 4 vCPUs (Intel Xeon)."]}}